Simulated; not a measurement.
{"step": "CHNH* → HCN* + H*", "face": "CoSi₂(110)", "about": "Part of a network of reactions for the thermal atomic layer deposition of CoSi2 on itself. The slab was cut from the crystal at rev-vdW-DF2's lattice (a = 5.349 Å), and is 7.6 Å thick, with its lowest 60% of atoms held and Co and Si outermost. In rev-vdW-DF2 its surface energy is 16% above that of the lowest face that was tried, (111), at chemical potentials midway between those of the film's equilibria with its two neighbouring solids. In rev-vdW-DF2's tests of this slab with Cl, CO and an adatom, a finer k-mesh than the energies' moved an energy of adsorption by up to 0.03 eV (1.8%), a wider cell (where the site was the same) by 0.02 eV (1.3%), and more held layers by 0.03 eV (1.8%), where the percentages are of those energies' mean size.", "method": "Plane-wave PAW DFT in our DFT code. rev-vdW-DF2 made the structures and vibrations, from starts that learned potentials proposed, and r²SCAN+rVV10, optB88-vdW and RPBE are single points on those structures. optB88-vdW is close kin to rev-vdW-DF2, so their agreement shows little, and RPBE has no dispersion, so it binds large fragments too weakly. A star marks what is adsorbed. Each fragment is alone in its cell on a clean face, where a film that grows is crowded and rough. Energies are electronic, with no zero-point energy unless they say so. The slab is Co30Si60, with its lowest 54 atoms held, in a cell of 1.21 nm² by 22.5 Å, with a dipole correction. Its k-mesh is 2×2 shifted for structures and 3×3 shifted for energies, which are extrapolated from a Gaussian smearing of 0.2 eV. Each energy had a search for lower electronic states. rev-vdW-DF2's also tested for a magnet, and the other methods have spin only where it found one. Wavenumbers are with the slab held still, so by the reduced mass the stretch of a bond to one of its atoms is too low, by up to about half where that atom is much the lighter. Reactants and products are each at their lowest found, and apart, from runs that aren't among those timed here. Atoms count as bonded within 1.22 times the sum of their covalent radii plus 0.1 Å, and hollows of different stacking aren't told apart.", "search": "The learned potential PET-MAD began 18 scans and 40 guesses with the bonds half made, and refined the lowest, which it also tried at 24 other places. Another learned potential climbed from 32 copies of the lowest tops. DFT tried 4 of the lowest paths, and a lower one may exist. Moves between sites and conformers are taken to be faster than the step. One calculator jumped between all these structures, which is the likely cause of any warning on its trajectory's energy.", "known_errors": ["Against 15 barriers of small molecules on Ru, Rh, Ir and NiAl, derived from measurements (three are those of functionals that match molecular beams, one of them RPBE), the mean absolute error was 0.41 eV (46% of the mean size) in rev-vdW-DF2, 0.50 (55%) in r²SCAN+rVV10, 0.35 (39%) in optB88-vdW and 0.16 (18%) in RPBE. On average rev-vdW-DF2 put the 7 from the gas 0.56 eV (77%) too low, the 5 splittings on the surface 0.29 eV (31%) too low and the 3 recombinations 0.28 eV (22%) too high. In rev-vdW-DF2, 29 differences between them of over 0.2 eV (0.87 on average) were 58% off, and 86% had the right sign. So rev-vdW-DF2 missed our pass mark (0.2 eV and 25%, with differences under 50% off and 85% right in sign). RPBE met it. Trends between faces are barely tested. No measured case had a halogen, a precursor or a large ligand, or was on Mo or a silicide.", "A random 162 steps were searched again on PET-MAD alone, about three times as hard and from another seed. In rev-vdW-DF2 its top was over 0.1 eV lower (about 14% of a typical barrier) in 24, and that much higher in 11. Only 10 of the lower ones were converged saddles that lead to the products, and those were at most 0.5 eV lower.", "As a test of the program alone, VASP made r²SCAN+rVV10 single points on the same structures for 1099 steps of smaller fragments without spin. Its barriers differed from our DFT code's by a mean 0.004 eV (0.6% of their mean size), and by at most 0.03."], "outcome": "The top is a saddle that was converged on DFT's forces, with a negative curvature along its mode. DFT relaxations from its two sides gave the structures before and after it. Those could stop at 0.05 eV/Å, so either may be a shelf and no true minimum.", "top_above_the_reactants_eV": {"rev-vdW-DF2": 1.32, "r²SCAN+rVV10": 1.39, "optB88-vdW": 1.38, "RPBE": 1.44, "range": "0.12 eV, 9% of their mean size (0.07 eV without RPBE)"}, "reaction_energy_eV": {"rev-vdW-DF2": 0.56, "r²SCAN+rVV10": 0.35, "optB88-vdW": 0.67, "RPBE": 0.73, "range": "0.38 eV, 66% of their mean size (0.32 eV without RPBE)", "signs": "agree"}, "rates": {"about": "By transition-state theory, at kT/h over the highest in free energy of the top and the two sides, with no tunnelling, diffusion or count of equivalent paths. Where two fragments meet, a constant is per site, and is to be multiplied by both coverages. The adsorbate's atoms vibrate harmonically on a rigid slab, with imaginary modes and those under 50 cm⁻¹ raised to that, which understates the entropy of what is loosely bound.", "°C": [200, 300, 400], "forward": {"rev-vdW-DF2_zero_point_change_to_the_top_eV": -0.23, "rev-vdW-DF2_prefactor_over_the_top_at_300_°C_per_s": "1.1e+13", "log10_rate_constant_per_s": {"rev-vdW-DF2": [1.3, 3.4, 4.9], "r²SCAN+rVV10": [0.6, 2.9, 4.4], "optB88-vdW": [0.7, 2.9, 4.5], "RPBE": [0.1, 2.4, 4.1], "range": [1.2, 1.0, 0.8], "range_without_RPBE": [0.7, 0.5, 0.5]}}, "backward": {"rev-vdW-DF2_zero_point_change_to_the_top_eV": -0.08, "rev-vdW-DF2_prefactor_over_the_top_at_300_°C_per_s": "1.6e+13", "log10_rate_constant_per_s": {"rev-vdW-DF2": [5.8, 7.2, 8.1], "r²SCAN+rVV10": [2.9, 4.8, 6.1], "optB88-vdW": [6.4, 7.7, 8.6], "RPBE": [6.4, 7.7, 8.6], "range": [3.5, 2.9, 2.5], "range_without_RPBE": [3.5, 2.9, 2.5]}}}, "in_rev-vdW-DF2": {"apart": {"CHNH*": "C to 1 Si; N to 1 Si", "HCN*": "C to 1 Co and 1 Si; N to 1 Co and 1 Si", "H*": "H to 1 Co and 1 Si"}, "along_the_path": {"before": {"eV_against_the_top_on_the_structures_mesh": -1.3, "parting_N3–H4_Å": 1.02, "bonded": "C to 1 Si; N to 1 Si"}, "top": {"eV_against_the_top_on_the_structures_mesh": 0.0, "parting_N3–H4_Å": 1.48, "bonded": "C to 1 Si; N to 1 Si; H to 1 Co"}, "after": {"eV_against_the_top_on_the_structures_mesh": -0.64, "parting_N3–H4_Å": 2.75, "bonded": "C to 1 Si; N to 1 Si; H to 1 Co and 1 Si"}}, "at_the_top": {"bonds_to_the_slab_Å": {"C1–Si(s)": [1.9], "N3–Si(s)": [1.79], "H4–Co(s)": [1.71]}, "own_bonds_Å": {"C1–H2": 1.1, "C1–N3": 1.31}, "bader_charge_e": -1.33, "bader_charges_e": {"C1": -0.06, "H2": 0.06, "N3": -1.4, "H4": 0.06}, "work_function_eV": {"clean": 5.09, "with_it": 5.03}, "d_band_centre_of_the_bonded_atoms_when_clean_eV": -1.17, "largest_move_of_a_slab_atom_Å": 0.29, "wavenumbers_cm-1": "1090i 127 319 326 485 548 641 777 1005 1202 1369 2991", "structure_Å": "C1 0.00 0.00 1.53; H2 0.31 0.57 2.42; N3 -1.23 -0.43 1.43; H4 -2.38 0.47 1.22; Si(s) 1.07 -0.28 -0.02; Si(s) -1.75 -1.23 -0.10; Co(s) -3.60 0.38 0.02"}}, "run_times": ["a search for a fragment's poses with the learned potential PET-MAD (94 atoms): 399 s on 16 vCPUs (Intel Xeon).", "a search for a step's saddles with the learned potential PET-MAD (94 atoms): 1,750 s on 16 vCPUs (Intel Xeon).", "rev-vdW-DF2 search for a saddle and its ends in our DFT code, with the learned potential PET-MAD choosing the steps, 2 runs (94 atoms): 566 to 1,376 s each on 16 vCPUs (AMD EPYC).", "rev-vdW-DF2 relaxation of a slab in our DFT code (90 atoms): 25 s on 16 vCPUs (AMD EPYC).", "rev-vdW-DF2 single point on a slab in our DFT code, with a search for lower electronic states, 3 runs (90 to 94 atoms): 28 to 381 s each on 16 vCPUs (AMD EPYC).", "r²SCAN+rVV10 single point on a slab in our DFT code, with a search for lower electronic states, 2 runs (90 to 94 atoms): 186 to 234 s each on 16 vCPUs (Intel Xeon).", "optB88-vdW single point on a slab in our DFT code, with a search for lower electronic states, 2 runs (90 to 94 atoms): 46 to 56 s each on 16 vCPUs (AMD EPYC, Intel Xeon).", "RPBE single point on a slab in our DFT code, with a search for lower electronic states, 2 runs (90 to 94 atoms): 50 to 133 s each on 16 vCPUs (AMD EPYC, Intel Xeon).", "searches for saddles and their ends with a learned potential, and not DFT (94 atoms): 17 s on one shared H100.", "rev-vdW-DF2 force constants of an adsorbate by finite differences in our DFT code (94 atoms): 910 s on 16 vCPUs (Intel Xeon)."]}